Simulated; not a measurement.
{"formula": "WO(PO4)", "space_group": "P2_12_12_1", "property": "phonon spectrum", "method": {"name": "harmonic phonons by finite displacements in r²SCAN+U", "program": "The DFT code for the forces and phonopy 4.13 for the interpolation, with our own scripts for the force constants and sums", "known_error": "In our tests of r²SCAN on magnetic insulators, mostly with a U, the highest optical frequency at Γ, without any longitudinal shift, was typically 1% from the measured one and at worst 35% (17 crystals), and the entropy, which lacks the spins' part, up to 22% too low (4)."}, "notes": ["The force constants are from frozen waves at 8 distinct wavevectors, on a superlattice that is at least 10 Å across.", "Its magnetic state has less symmetry than its space group, as has any distortion that comes with it, which can split modes, and where it makes two kinds of one named point, the softer is listed.", "The LO–TO splitting is from Born charges and ε∞ found by perturbation theory with PBEsol+U, on the crystal as relaxed in PBEsol+U, with a U of 6.2 eV on W, so the longitudinal modes and the highest frequency are less sure than the rest.", "The sums over the modes are given whether or not the crystal survives to each temperature, and leave out anharmonicity, thermal expansion and the spins' part.", "An instability between the calculated wavevectors could be missed, as could a weak one to a uniform strain.", "The Debye temperature is that of a Debye spectrum with the same mean frequency, and can lie far from the usual one, which rests on the sound waves.", "A negative frequency is an imaginary one.", "Wavevectors q are in the reciprocal axes of the conventional cell.", "The values leave out spin–orbit coupling.", "The remaining notes are on the crystal's structure and ground state.", "The gap in r²SCAN+U may be too narrow, but a U on Mo or W can also open a gap in a crystal that is really a metal.", "The magnetic orders were compared without spin–orbit coupling, which is strong on W, and can change which is lowest.", "r²SCAN+U can choose the wrong magnetic order, or give one to a crystal that really has none.", "A U can give moments to a compound with one d electron that really has none, as it does the metal SrVO₃, and VO₂, whose ions really pair.", "With a U, an order of the d orbitals can distort a crystal far more than it really does."], "caution": "Some of these results are doubtful; see the notes after them.", "values": {"has_imaginary_modes": false, "highest_frequency_cm-1": 1243, "optical_frequencies_at_gamma_cm-1": [43, 61, 72, 76, 112, 123, 134, 134, 145, 158, 164, 176, 178, 184, 192, 200, 206, 209, 216, 223, 226, 233, 241, 247, 259, 265, 273, 274, 280, 283, 293, 297, 305, 308, 321, 341, 348, 355, 360, 371, 372, 373, 392, 397, 405, 424, 430, 430, 436, 572, 576, 578, 580, 588, 588, 590, 596, 600, 604, 608, 615, 783, 784, 874, 887, 986, 987, 995, 998, 1039, 1048, 1050, 1053, 1055, 1088, 1095, 1104, 1123, 1126, 1133, 1242], "frequencies_at_zone_boundary_cm-1": {"q = (0, 1/2, 1/2)": [29, 29, 62, 62, 82, 82, 101, 101, 102, 102, 134, 134, 150, 150, 156, 156, 178, 178, 188, 188, 230, 230, 231, 231, 249, 249, 262, 262, 263, 263, 274, 274, 284, 284, 310, 310, 321, 321, 356, 356, 357, 357, 374, 374, 394, 394, 400, 400, 418, 418, 436, 436, 573, 573, 578, 578, 591, 591, 593, 593, 609, 609, 612, 612, 785, 785, 896, 896, 990, 990, 996, 996, 1047, 1047, 1054, 1054, 1085, 1085, 1096, 1096, 1120, 1120, 1242, 1242], "q = (0, 1/2, 0)": [40, 41, 66, 66, 78, 78, 90, 90, 107, 107, 119, 119, 152, 152, 166, 166, 183, 183, 192, 192, 221, 221, 240, 240, 252, 252, 257, 257, 262, 262, 269, 269, 290, 290, 303, 303, 324, 324, 347, 347, 372, 372, 375, 375, 393, 393, 400, 400, 418, 418, 435, 435, 568, 568, 581, 581, 590, 590, 594, 594, 609, 609, 612, 612, 785, 785, 897, 897, 991, 991, 996, 996, 1048, 1048, 1056, 1056, 1082, 1082, 1100, 1100, 1115, 1115, 1242, 1242], "q = (1/2, 1/2, 0)": [41, 41, 75, 75, 80, 80, 100, 100, 131, 131, 149, 149, 167, 167, 204, 204, 212, 212, 220, 220, 237, 237, 238, 238, 247, 247, 254, 254, 273, 273, 275, 275, 305, 305, 306, 306, 332, 332, 333, 333, 349, 349, 350, 350, 390, 390, 399, 399, 418, 418, 419, 419, 575, 575, 576, 576, 589, 589, 592, 592, 618, 618, 619, 620, 832, 832, 835, 835, 1018, 1018, 1022, 1022, 1049, 1049, 1053, 1054, 1088, 1088, 1093, 1093, 1139, 1139, 1159, 1160], "q = (0, 0, 1/2)": [43, 43, 47, 47, 70, 70, 83, 83, 105, 105, 145, 145, 172, 172, 176, 176, 186, 186, 207, 207, 217, 217, 223, 223, 240, 240, 254, 254, 260, 260, 268, 268, 291, 291, 316, 316, 325, 325, 343, 343, 360, 360, 376, 376, 385, 385, 412, 412, 428, 428, 436, 436, 574, 574, 581, 581, 585, 585, 595, 595, 602, 602, 614, 614, 784, 784, 887, 887, 986, 986, 996, 996, 1042, 1042, 1052, 1052, 1089, 1089, 1113, 1113, 1126, 1126, 1240, 1240], "q = (1/2, 0, 1/2)": [57, 57, 72, 72, 99, 99, 99, 99, 121, 121, 136, 136, 166, 166, 180, 180, 210, 210, 224, 224, 240, 240, 246, 246, 247, 247, 262, 262, 277, 277, 280, 280, 304, 304, 312, 312, 333, 333, 336, 336, 350, 350, 351, 351, 384, 384, 396, 396, 421, 421, 421, 421, 577, 577, 578, 578, 592, 592, 594, 594, 613, 613, 613, 613, 835, 835, 836, 836, 1014, 1014, 1031, 1031, 1045, 1045, 1052, 1052, 1093, 1093, 1098, 1098, 1151, 1151, 1155, 1155], "q = (1/2, 0, 0)": [60, 60, 74, 74, 90, 90, 102, 102, 127, 127, 139, 139, 163, 163, 180, 180, 207, 207, 227, 227, 229, 229, 245, 245, 251, 251, 268, 268, 271, 271, 289, 289, 298, 298, 317, 317, 334, 334, 340, 340, 343, 343, 350, 350, 379, 379, 404, 404, 418, 418, 423, 423, 576, 576, 578, 578, 591, 591, 595, 595, 612, 612, 614, 614, 834, 834, 838, 838, 1013, 1013, 1032, 1032, 1046, 1046, 1053, 1053, 1091, 1091, 1099, 1099, 1141, 1141, 1163, 1163], "q = (1/2, 1/2, 1/2)": [70, 70, 70, 70, 87, 87, 87, 87, 132, 132, 132, 132, 188, 188, 188, 188, 220, 220, 220, 220, 232, 232, 232, 232, 253, 253, 253, 253, 278, 278, 278, 278, 306, 306, 306, 306, 329, 329, 329, 329, 352, 352, 352, 352, 394, 394, 394, 394, 418, 418, 418, 418, 575, 575, 575, 575, 592, 592, 592, 592, 618, 618, 618, 618, 833, 833, 833, 833, 1020, 1020, 1020, 1020, 1050, 1050, 1050, 1050, 1091, 1091, 1091, 1091, 1150, 1150, 1150, 1150]}, "dispersion_cm-1": {"(ζ, 0, 0)": {"ζ = 0": [0, 0, 0, 43, 61, 72, 76, 112, 123, 134, 136, 145, 157, 164, 178, 184, 188, 192, 200, 206, 209, 219, 223, 226, 233, 241, 259, 265, 273, 274, 274, 280, 283, 297, 300, 308, 321, 334, 343, 348, 355, 360, 371, 372, 373, 392, 397, 405, 424, 430, 436, 438, 572, 576, 578, 585, 588, 588, 590, 596, 600, 604, 608, 615, 783, 838, 874, 887, 986, 995, 998, 1039, 1043, 1047, 1053, 1055, 1088, 1093, 1104, 1123, 1126, 1133, 1144, 1242], "ζ = 1/4*": [39, 40, 55, 64, 76, 103, 104, 107, 117, 122, 137, 137, 166, 174, 181, 187, 194, 203, 209, 209, 221, 229, 229, 234, 244, 246, 254, 260, 273, 276, 282, 283, 296, 301, 308, 314, 325, 331, 333, 344, 350, 354, 359, 365, 376, 390, 392, 410, 422, 422, 430, 430, 567, 574, 579, 586, 588, 588, 593, 598, 605, 610, 611, 615, 807, 832, 857, 864, 999, 1003, 1018, 1040, 1044, 1046, 1053, 1054, 1088, 1092, 1098, 1117, 1137, 1142, 1142, 1204], "ζ = 1/2": [60, 60, 74, 74, 90, 90, 102, 102, 127, 127, 139, 139, 163, 163, 180, 180, 207, 207, 227, 227, 229, 229, 245, 245, 251, 251, 268, 268, 271, 271, 289, 289, 298, 298, 317, 317, 334, 334, 340, 340, 343, 343, 350, 350, 379, 379, 404, 404, 418, 418, 423, 423, 576, 576, 578, 578, 591, 591, 595, 595, 612, 612, 614, 614, 834, 834, 838, 838, 1013, 1013, 1032, 1032, 1046, 1046, 1053, 1053, 1091, 1091, 1099, 1099, 1141, 1141, 1163, 1163]}, "(0, ζ, 0)": {"ζ = 0": [0, 0, 0, 43, 61, 73, 76, 112, 123, 134, 134, 145, 157, 164, 176, 178, 185, 192, 200, 206, 209, 216, 223, 226, 240, 247, 248, 259, 265, 274, 275, 280, 283, 293, 297, 305, 321, 341, 348, 349, 355, 362, 372, 373, 392, 397, 397, 406, 424, 430, 430, 437, 572, 576, 580, 582, 588, 589, 590, 596, 600, 604, 612, 615, 783, 784, 874, 946, 986, 987, 995, 998, 1039, 1050, 1053, 1055, 1078, 1088, 1095, 1105, 1123, 1133, 1226, 1242], "ζ = 1/4*": [-13, 38, 43, 48, 59, 87, 91, 107, 111, 116, 127, 135, 158, 162, 164, 171, 178, 182, 198, 203, 210, 221, 236, 239, 244, 249, 250, 256, 264, 268, 271, 277, 288, 292, 294, 315, 316, 334, 337, 353, 363, 370, 374, 375, 391, 394, 400, 404, 421, 421, 434, 435, 570, 570, 580, 581, 586, 590, 595, 596, 603, 604, 614, 617, 784, 785, 880, 924, 988, 991, 995, 997, 1041, 1051, 1054, 1056, 1082, 1085, 1101, 1102, 1120, 1122, 1234, 1240], "ζ = 1/2": [40, 41, 66, 66, 78, 78, 90, 90, 107, 107, 119, 119, 152, 152, 166, 166, 183, 183, 192, 192, 221, 221, 240, 240, 252, 252, 257, 257, 262, 262, 269, 269, 290, 290, 303, 303, 324, 324, 347, 347, 372, 372, 375, 375, 393, 393, 400, 400, 418, 418, 435, 435, 568, 568, 581, 581, 590, 590, 594, 594, 609, 609, 612, 612, 785, 785, 897, 897, 991, 991, 996, 996, 1048, 1048, 1056, 1056, 1082, 1082, 1100, 1100, 1115, 1115, 1242, 1242]}, "(0, 0, ζ)": {"ζ = 0": [0, 0, 0, 43, 61, 72, 77, 112, 124, 134, 134, 145, 158, 164, 176, 178, 184, 192, 200, 206, 209, 216, 224, 226, 233, 241, 247, 259, 267, 273, 274, 280, 283, 293, 305, 308, 321, 328, 341, 355, 360, 360, 371, 372, 386, 392, 405, 418, 424, 430, 436, 436, 572, 576, 578, 580, 588, 588, 592, 596, 600, 604, 608, 617, 783, 784, 887, 889, 986, 987, 995, 998, 1039, 1047, 1050, 1053, 1087, 1095, 1104, 1123, 1125, 1126, 1226, 1242], "ζ = 1/4*": [23, 25, 38, 54, 57, 70, 76, 102, 115, 118, 142, 145, 163, 172, 172, 177, 185, 191, 205, 206, 212, 213, 225, 232, 233, 237, 253, 254, 262, 265, 273, 275, 288, 293, 307, 316, 321, 328, 341, 352, 359, 360, 373, 374, 386, 388, 408, 416, 426, 430, 435, 436, 573, 576, 578, 582, 586, 588, 593, 596, 601, 604, 610, 616, 783, 784, 887, 888, 986, 987, 995, 998, 1040, 1045, 1051, 1053, 1088, 1092, 1107, 1119, 1126, 1126, 1231, 1243], "ζ = 1/2": [43, 43, 47, 47, 70, 70, 83, 83, 105, 105, 145, 145, 172, 172, 176, 176, 186, 186, 207, 207, 217, 217, 223, 223, 240, 240, 254, 254, 260, 260, 268, 268, 291, 291, 316, 316, 325, 325, 343, 343, 360, 360, 376, 376, 385, 385, 412, 412, 428, 428, 436, 436, 574, 574, 581, 581, 585, 585, 595, 595, 602, 602, 614, 614, 784, 784, 887, 887, 986, 986, 996, 996, 1042, 1042, 1052, 1052, 1089, 1089, 1113, 1113, 1126, 1126, 1240, 1240]}}, "density_of_states": {"bin_width_cm-1": 100, "percent_of_modes": [8, 12, 19, 16, 6, 10, 5, 1, 4, 2, 12, 5, 1]}, "mean_frequency_cm-1": 484, "mean_frequency_by_element_cm-1": {"W": 195, "P": 659, "O": 506}, "debye_temperature_of_the_mean_frequency_K": 928, "widest_gap_cm-1": 161, "branch_groups": [{"branches": 52, "range_cm-1": [0, 438], "kinetic_energy_percent": {"O": 72, "W": 22}}, {"branches": 12, "range_cm-1": [566, 622], "kinetic_energy_percent": {"O": 58, "P": 39}}, {"branches": 4, "range_cm-1": [783, 946], "kinetic_energy_percent": {"O": 91}}, {"branches": 8, "range_cm-1": [986, 1057], "kinetic_energy_percent": {"O": 67, "P": 33}}, {"branches": 8, "range_cm-1": [1078, 1243], "kinetic_energy_percent": {"O": 83, "P": 16}}], "zero_point_energy_meV_per_atom": 89.9, "vibrational_free_energy_meV_per_atom": {"50 K": 90, "100 K": 88, "200 K": 80, "298 K": 66, "600 K": -10, "1000 K": -163}, "vibrational_entropy_J_per_K_mol_atoms": {"50 K": 1.4, "100 K": 4.5, "200 K": 11.2, "298 K": 17.1, "600 K": 30.5, "1000 K": 42.1}, "isochoric_heat_capacity_J_per_K_mol_atoms": {"50 K": 2.6, "100 K": 6.7, "200 K": 12.8, "298 K": 16.4, "600 K": 21.6, "1000 K": 23.6}, "isochoric_specific_heat_at_298_K_J_per_g_K": 0.39, "mean_on_site_force_constant_N_per_m": {"W": 633, "P": 996, "O": 351}, "rms_displacement_along_one_axis_at_298_K_Å": null, "rms_displacement_along_one_axis_at_0_K_Å": null, "rms_displacement_by_axis_at_298_K_Å": null}, "structure": {"cell": {"a": 5.197, "b": 6.65, "c": 11.21}, "sites": [["W", "4a", 0.2484, 0.079, 0.0636], ["P", "4a", 0.2343, 0.7201, 0.8433], ["O", "4a", 0.0166, 0.2753, 0.9841], ["O", "4a", 0.0332, 0.1245, 0.6482], ["O", "4a", 0.0648, 0.429, 0.3914], ["O", "4a", 0.2014, 0.2384, 0.2133], ["O", "4a", 0.2457, 0.915, 0.914]], "relaxed_in": "r²SCAN+U (U = 3 eV on W)", "starting_structure": "a calculated one from the Materials Project"}, "ground_state": {"method": "r²SCAN+U", "program": "dft", "energy_above_hull_meV_per_atom": 0, "magnetic_order": "ferromagnetic"}, "notes_on_the_results": {"notes": ["No mode is imaginary at the wavevectors that were calculated. Between them the interpolation dips to 15i cm⁻¹ in a few modes, which is probably its own error. Calculated directly at q = (0, 1/5, 0), where it gave 15i, the lowest mode is 15 cm⁻¹.", "The optical frequencies at Γ are without the shift of the longitudinal modes, which takes none above the highest.", "The zone's boundary is listed only where a wave doubles the cell. The softest mode there has 72% of its kinetic energy on O and 25% on W. O moves furthest.", "The displacements are unsettled and may be far off, and the sums at 50 to 200 K are less sure than the rest, since they rest on the longest waves, which the interpolation makes too soft.", "The forces are those of its calculated ferromagnetic order at 0 K.", "Its d or f orbitals are ordered, and how its modes split depends on which of their states the search found.", "The dispersion's lines are in the reciprocal axes of the conventional cell, and run from Γ up to the wave that doubles the primitive cell. A point with * is interpolated, which is least sure for the lowest branches, and can make a real mode imaginary. At ζ = 0 the longitudinal modes have their shift for that direction. The moments make some equivalent directions unlike. Each line is only one of those, and its indices don't say which. Here the interpolation may well make the lowest modes too soft.", "The remaining notes are on the crystal's structure and ground state.", "The crystal's relaxation began in space group Pnma with 28 atoms in the primitive cell, and didn't keep that symmetry."]}, "run_times": {"this_property": ["r²SCAN+U single point, 423 runs (spin-polarised): from 24 s (28 atoms, 64 k-points) to 6.2 min (140 atoms, 18 k-points) on 16 vCPUs, summing to 10 h.", "PBEsol+U single point, 2 runs (28 atoms, 24 k-points, spin-polarised): 26 to 32 s each on 4 vCPUs (AMD EPYC).", "PBEsol+U search for the lowest filling of the orbitals (28 atoms, 6 k-points, spin-polarised, light settings): 1.8 min on 4 vCPUs (AMD EPYC).", "PBEsol+U relaxation, 2 runs (28 atoms, spin-polarised): 20 s (108 k-points, 2 steps) and 36 s (24 k-points, 9 steps) on 16 vCPUs (AMD EPYC).", "PBEsol+U single point with band energies, 3 runs (28 atoms, 108 k-points, spin-polarised): from 28 s (bands at 32 k-points) to 66 s (bands at 78 k-points) on 16 vCPUs (AMD EPYC), summing to 2.1 min.", "PBEsol+U DFPT permittivity and Born charges with their ground state (28 atoms, 40 k-points, further k-points of its own for the field's response, spin-polarised): 3.3 min on 16 vCPUs (AMD EPYC).", "phonopy, phonon spectrum and thermal properties from given force constants (28 atoms): 8 s on 4 vCPUs (AMD EPYC).", "phonopy, phonon density of states from given force constants (28 atoms): 4 s on 4 vCPUs (AMD EPYC).", "phonopy, phonon dispersion from given force constants (28 atoms): 2 s on 4 vCPUs (AMD EPYC).", "Together these used 165 vCPU-hours."]}}